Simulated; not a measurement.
{"formula": "La4ZnAl2", "space_group": "R-3m", "property": "relaxed structure and formation energy", "method": {"name": "r²SCAN", "program": "dft", "known_error": "On alloys and other crystals with few anions or none in our tests, it missed measured formation enthalpies by 0.05 eV per atom and volumes by 1.5% on average. Its competing phases and elements may have used any of our builds. Put on one zero, their energies agreed within 0.13 meV per atom in nine of ten, but about one magnetic run in fifty ended in another state."}, "notes": ["A learned potential took the relaxation's first steps, and DFT finished it. No distortion of lower symmetry was looked for, except any that an order of spins or orbitals brings, so the crystal may be unstable against one.", "The hull is built from a list of measured and predicted phases of these elements, in the same method. Most of those were relaxed by a learned potential and then loosely by DFT, which in a few left the potential's cell as it was.", "The states at the Fermi level are averaged over about 0.1 eV.", "A label such as La1 counts that element's sites, in the structure's order.", "The formation energy is relative to double hcp La, hcp Zn and fcc Al.", "Our list of phases has no other structure of this formula, so none was compared."], "values": {"formation_energy_eV_per_atom": -0.268, "energy_above_hull_meV_per_atom": 101, "cohesive_energy_eV_per_atom": 3.75, "band_gap_eV": 0.0, "states_at_fermi_level_per_eV_per_atom": 0.95, "unenhanced_sommerfeld_coefficient_mJ_per_K2_per_mol_of_atoms": 2.24, "density_g_per_cm3": 5.26, "volume_Å3_per_atom": 30.45, "magnetic_order": "none", "dimensions_of_bonding": 3, "is_polar": false, "nearest_neighbours_Å": {"La–Al": 3.23, "La–Zn": 3.28}, "neighbours": {"La1": "4 Al (1 at 3.23 and 3 at 3.30 Å), 1 Zn at 3.28 Å and 6 La (3 at 3.71 and 3 at 3.75 Å)", "La2": "4 Al (3 at 3.23 and 1 at 3.27 Å), 3 Zn at 3.29 Å and 6 La (3 at 3.75 and 3 at 3.85 Å)", "Zn": "8 La (2 at 3.28 and 6 at 3.29 Å)", "Al": "8 La (4 at 3.23, 1 at 3.27 and 3 at 3.30 Å)"}, "shortest_distances_of_other_pairs_Å": {"Zn–Al": 3.74}, "lowest_mixture_of_other_formulas": [{"formula": "LaAl", "space_group": "Cmcm", "share_of_atoms": 0.571, "formation_energy_eV_per_atom": -0.466, "structure_is_from": "the Materials Project"}, {"formula": "La2Zn", "space_group": "I4/mmm", "share_of_atoms": 0.429, "formation_energy_eV_per_atom": -0.242, "structure_is_by_analogy": true}], "energy_above_that_mixture_meV_per_atom": 101}, "structure": {"cell": {"a": 5.341, "c": 25.889}, "sites": [["La", "6c", 0, 0, 0.1267], ["La", "6c", 0, 0, 0.3779], ["Zn", "3a", 0, 0, 0], ["Al", "6c", 0, 0, 0.2517]], "relaxed_in": "r²SCAN", "before_relaxation": {"source": "a calculated one from the Alexandria database", "space_group": "R-3m", "cell": {"a": 5.332, "c": 25.745}, "sites": [["La", "6c", 0, 0, 0.1274], ["La", "6c", 0, 0, 0.3788], ["Zn", "3a", 0, 0, 0], ["Al", "6c", 0, 0, 0.2526]]}}, "notes_on_the_results": {"notes": ["No lower state came from starting with parallel or opposed spins. The first, coarse run had moments, which died in the relaxation."]}, "run_times": {"relaxation_and_ground_state": ["The learned potential PET-MAD, first guess at the structure, which DFT may not use (7 atoms): 12 s on 4 vCPUs (AMD EPYC).", "r²SCAN single point, 11 runs: from 9 s (7 atoms, 196 k-points, light settings) to 52 s (14 atoms, 98 k-points, spin-polarised, light settings) on 4 vCPUs (Intel Xeon), summing to 4.5 min.", "r²SCAN relaxation, 2 runs (7 atoms, 196 k-points, spin-polarised, 5 steps): 14 to 30 s each on 16 vCPUs (Intel Xeon).", "r²SCAN single point with band energies (7 atoms, 242 k-points, bands at 150 k-points): 6 s on 16 vCPUs (AMD EPYC).", "Together these used 32 vCPU-minutes."]}}